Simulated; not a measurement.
{"formula": "Pb2MgWO6", "space_group": "Fm-3m", "property": "refractive index and optical absorption", "method": {"name": "r²SCAN by independent particles, moved to HSE06's gap, without excitons, local fields, phonons or spin–orbit coupling", "program": "dft", "known_error": "In our tests on 54 crystals with direct gaps over 1.2 eV, it missed the refractive index measured below the gap by 3% on average, while Abbe numbers were about a quarter too high, and absorption near the edge was often only half the measured."}, "notes": ["If p, d or f levels of Pb and W form a band edge, spin–orbit coupling mixes them, which can brighten a weak or forbidden transition, though not one that parity forbids.", "The onsets share the error of HSE06's gap. In our tests on 25 oxides of early transition metals to which it gave 2 to 4 eV, HSE06 missed the measured gap, mostly an edge of absorption, by 0.4 eV on average, and was usually too wide.", "The remaining notes are on the crystal's structure and ground state.", "A real form can lie above another if it is made at high pressure or temperature. DFT can also misrank two forms, as r²SCAN puts rutile above anatase, and hcp Co above bcc.", "The gap in r²SCAN is typically 20 to 30% too narrow, by our tests."], "caution": "Some of these results are doubtful; see the notes after them.", "values": {"refractive_index_at_long_wavelengths": 2.44, "electronic_permittivity": 5.97, "refractive_index_at_589_nm": 2.55, "abbe_number": 18, "onset_of_direct_absorption_at_1_per_μm_eV": 4.01, "onset_above_band_gap_eV": 0.49, "onset_of_direct_absorption_at_10_per_μm_eV": 4.41, "direct_absorption_at_589_nm_per_μm": 0, "efficiency_of_an_ideal_solar_cell_0.5_μm_thick_by_direct_absorption_percent": 0.0}, "structure": {"cell": {"a": 7.971}, "sites": [["Pb", "8c", 0.25, 0.25, 0.25], ["Mg", "4a", 0, 0, 0], ["W", "4b", 0.5, 0.5, 0.5], ["O", "24e", 0.2591, 0, 0]], "relaxed_in": "r²SCAN", "starting_structure": "a calculated one from the Materials Project"}, "ground_state": {"method": "r²SCAN", "program": "dft", "energy_above_hull_meV_per_atom": 16, "magnetic_order": "none"}, "notes_on_the_results": {"notes": ["Every transition is moved up by 0.77 eV, which makes the least direct gap 3.83 eV, as in HSE06. The band gap in HSE06 is 3.52 eV, and without phonons nothing is absorbed between the two.", "The transition across r²SCAN's least direct gap, at Γ, is forbidden or nearly so: its Kane energy 2|p|²/m is under 0.01 eV. The first transition at that point whose mean Kane energy is 1 eV or more lies 0.77 eV higher.", "Up to 11 eV, the mean ε₂, smoothed, has peaks of 17 at 5.2 eV, 7.9 at 6.3 eV and 7.8 at 7.7 eV.", "Spin–orbit coupling, which is left out, narrows the least direct gap by 0.41 eV, and may move the onsets by as much.", "The remaining notes are on the crystal's structure and ground state.", "The crystal lies 16 meV per atom above another structure of this formula, a measured one (COD 1001662) in space group Pnma."]}, "run_times": {"this_property": ["HSE06 single point (10 atoms, 4×4×4 k-mesh): 8 s on 16 vCPUs (Intel Xeon).", "r²SCAN single point with independent-particle optics, 2 runs (10 atoms, 5×5×5 k-mesh): 6 s (1 k-point for the optics, 21 empty bands) and 26 s (34 empty bands) on 4 vCPUs (AMD EPYC).", "Together these used 4.3 vCPU-minutes."]}}